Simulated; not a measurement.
{"formula": "NaCdBi", "space_group": "P6_3mc", "property": "electric field gradients and quadrupole couplings", "method": {"name": "r²SCAN+rVV10", "program": "dft", "known_error": "In our tests on 74 crystals, 83 quadrupole couplings of various elements lay typically 10% from the measured ones, and within 25% four times in five, though small ones can be far off."}, "notes": ["Spin–orbit coupling is left out, which can move the gradients at and beside Bi. In our tests it moved some heavy elements' by next to nothing, and Bi's in Bi₂Se₃ by over half."], "caution": "Some of these results are doubtful; see the notes after them.", "values": {"sites": null}, "structure": {"cell": {"a": 4.922, "c": 7.859}, "sites": [["Na", "2a", 0, 0, 0], ["Cd", "2b", "1/3", "2/3", 0.1852], ["Bi", "2b", "1/3", "2/3", 0.7959]], "relaxed_in": "r²SCAN+rVV10", "starting_structure": "a calculated one from the Open Quantum Materials Database"}, "ground_state": {"method": "r²SCAN+rVV10", "program": "dft", "energy_above_hull_meV_per_atom": 0, "magnetic_order": "none"}, "notes_on_the_results": {"notes": ["The gradients are for atoms at rest. Vzz is the tensor's principal value of largest size, in 10²¹ V/m², and η its asymmetry. C_Q is the size of eQVzz/h, for ²⁰⁹Bi, which has spin 9/2 and Q = −422 mb (arXiv:2503.19488). None is given as a value, since a gradient at Bi didn't settle.", "The gradient at Bi didn't settle, since its Vzz of about +0.40 changes by 0.15 on a coarser mesh of k-points.", "Vzz at other sites: Na +0.22, Cd +1.69.", "At another element's site that isn't called unsure, a coarser mesh of k-points may change the gradient by up to a quarter, or by 0.04 × 10²¹ V/m² where it is small.", "The remaining notes are on the crystal's structure and ground state.", "An estimate puts this formula's other structure higher. It rests on a stored DFT result in the DFT code's r²SCAN, shifted by a fit to the scale of the DFT code's r²SCAN+rVV10. Only the shift depends on a structure that a learned potential relaxed.", "The ground state's bands, in r²SCAN+rVV10, touch or overlap only slightly, and that functional can close a real gap."]}, "run_times": {"this_property": ["r²SCAN+rVV10 single point with electric field gradients (6 atoms, 3,179 k-points, 800 eV cutoff): 21 s on 16 vCPUs (AMD EPYC).", "r²SCAN+rVV10 single point with electric field gradients (6 atoms, 1,352 k-points, 800 eV cutoff): 87 s on 4 vCPUs (Intel Xeon).", "Together these used 11 vCPU-minutes."]}}